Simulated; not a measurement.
{"property": "adsorption energy", "adsorbate": "AcOH", "adsorbate_name": "acetic acid", "adsorbate_formula": "C2H4O2", "surface": "W(110), with half a layer of O in threefold hollows (2×1)", "series": ["Adsorption of the carboxylic acids, RCOOH, on W(110), with half a layer of O in threefold hollows (2×1), changing the group R", "Adsorption of AcOH on metals with adsorbed O, changing the metal, with its usual cover of O"], "definition": "The energy of the slab with one adsorbate, less those of the relaxed clean slab and the free adsorbate, so that a negative one means binding. It has no zero-point, thermal or spin–orbit term.", "method": "Plane-wave PAW DFT, with a dipole correction and Gaussian smearing of 0.2 eV, extrapolated to none. r²SCAN+rVV10 relaxed the slabs at a cutoff of 570 eV with a Γ-centred 3×3 mesh. rev-vdW-DF2 and vdW-DF2 each relaxed the lowest structure and its references again, with no search of its own (so a looser form may be lower in it) and with the slab scaled to its own lattice, at 510 eV (570 for vdW-DF2). The free adsorbate is in a box, at Γ with 0.01 eV of smearing. The DFT code's cutoffs are the middle of a smooth edge, and its single points have its search for lower electronic states. The slab's runs have no spin.", "slab": "The slab was cut from the bulk crystal, with 4 atomic layers. The lowest 2 are held at the bulk's places. Its cell has 64 W and 8 O, and one adsorbate on one side, which is 0.88 per nm².", "search": "The learned potential PET-MAD with D3 and another learned potential proposed poses from 240 starts and 48 further moves. DFT took a few steps in 10 trials, and went on to relax 4. The search was for the whole molecule, and didn't look for its reactions, whose products may lie much lower. Starts were put in contact, so a barrier may lie between the gas and a structure here.", "known_errors": "This sort of face wasn't checked against measurements. On others r²SCAN+rVV10 mostly bound small adsorbates too strongly, with mean errors of 23% for atoms, radicals and CO on bare metals, 31% for other molecules there and 41% on bare conducting compounds. Against the RPA on its own structures, on Cu, Ru, Mo and TiN, r²SCAN+rVV10 bound molecules more strongly by 0.42 eV on average (44%, in 38 cases), and atoms and radicals by 0.45 eV (12%, in 17). rev-vdW-DF2 did so by 21% and 13%. In 70 random cases, two searches that were at least as thorough as this one differed by over 0.05 eV in five (by up to 1.2 eV, or about 50%), and in a sixth only one of them found a minimum with the molecule whole. So a lower structure is missed in a few per cent or more. In 25 cases, 1.3 to 2 times the area moved the energy by 0.02 eV on average (1%), and 0.19 at most. On ten metallic faces two more held layers moved CO's and O's energies by 0.06 eV on average (2%), and by 0.13 at most.", "adsorption_energy_eV": {"r²SCAN+rVV10": -1.34, "rev-vdW-DF2": -1.15, "vdW-DF2": -0.84}, "agreement": "The 3 functionals agree on the sign. They span 0.50 eV, or 37% of r²SCAN+rVV10's value.", "log10_of_the_desorption_rate_per_s": {"about": "Only an estimate, which takes the binding energy for the barrier. Its prefactor of 1e16 per second is assumed, and could be off by two or three powers of ten. Each 0.1 eV of error in the energy is about another, and r²SCAN+rVV10 mostly binds too strongly, so the true rate is probably higher, and may lie outside the range. A reaction may come first.", "150 °C": {"r²SCAN+rVV10": 0, "range_over_the_functionals": [0, 6]}, "300 °C": {"r²SCAN+rVV10": 4, "range_over_the_functionals": [4, 9]}}, "in_r²SCAN+rVV10": {"geometry": {"about": "A bond here is a distance within 0.4 Å of the sum of two covalent radii, or 0.3 Å with H.", "binding": "1 of its O is bonded to 2 W of the surface. It donates 1 hydrogen bond.", "bonds_to_the_surface": {"adsorbate O (which had bonds to 1 C) to surface W (which had 1 O among its neighbours)": {"ang": [2.19], "bond_index_ICOBI": [0.29]}, "adsorbate O (which had bonds to 1 C) to surface W (which had 2 O among its neighbours)": {"ang": [2.35], "bond_index_ICOBI": [0.17]}}, "hydrogen_bonds_ang": [{"adsorbate O–H···O": 1.55}], "height_of_its_lowest_O_over_the_outermost_O_ang": 0.68, "its_most_changed_bonds_free_and_adsorbed_ang": {"C–O": [[1.356, 1.288], [1.203, 1.262]], "O–H": [[0.968, 1.026]], "C–C": [[1.496, 1.477]]}, "largest_move_in_the_slab_but_for_H_ang": {"O": 0.11}, "shortest_distance_to_its_periodic_images_ang": 7.5}, "parts_of_the_energy_eV": {"straining_the_slab": 0.14, "straining_the_adsorbate": 0.31, "joining_the_two_in_those_shapes": -1.79}, "rVV10's_term_within_the_whole_eV": -0.37, "bader_charges_e": {"net_on_the_adsorbate's_atoms": 0.02, "at_its_closest_bonds_before_and_after": {"surface W (which had 1 O among its neighbours)": [0.39, 0.55], "adsorbate O (which had bonds to 1 C)": [-1.23, -1.29], "surface W (which had 2 O among its neighbours)": [0.64, 0.79]}}, "dipole_of_the_free_adsorbate_debye": 1.77, "work_function_clean_and_covered_eV": [5.13, 4.15], "d_band_centre_of_the_clean_site_from_the_fermi_level_eV": {"W": -0.18}, "other_relaxed_structures": [{"binding": "1 of its C is bonded to 1 W of the surface; 1 of its O is bonded to 2 W of the surface; 1 of its O is bonded to 1 W of the surface.", "closest_bonds": ["adsorbate C (which had bonds to 1 C and 2 O) to surface W (which had 1 O among its neighbours), 2.20 Å", "adsorbate O (which had bonds to 1 C) to surface W (which had 1 O among its neighbours), 2.12 Å"], "energy_from_the_same_zero_eV": -1.3}], "structure": {"about": "In Å, from the slab's nearest atom, with z along the outward normal.", "cell_ang": [[10.951, 0.0, 0.0], [-3.65, 10.325, 0.0], [0.0, 0.0, 29.0]], "adsorbate": ["C -3.64 -0.15 2.70", "C -2.49 -0.27 1.78", "O -2.66 -0.73 0.62", "O -1.34 0.13 2.17", "H -3.31 -0.05 3.73", "H -4.31 -1.01 2.57", "H -4.21 0.74 2.41", "H -0.68 0.09 1.39"], "nearest_atoms_of_the_slab": ["O 0.00 0.00 0.00", "W -1.49 -0.88 -1.23", "W -4.13 -0.93 -1.20", "O -4.63 -2.63 -0.08", "O -0.96 2.56 -0.08", "O -5.54 -0.01 -0.06", "W -2.40 1.79 -1.32", "W 0.44 1.64 -1.23", "W -3.22 -3.54 -1.24", "O 0.86 -2.60 -0.07", "W 1.36 -0.94 -1.22", "O -6.44 2.57 -0.08", "W -5.03 1.64 -1.23", "W -0.59 -3.41 -1.27"]}}, "as_the_other_functionals_relaxed_it": {"rev-vdW-DF2": {"lattice_longer_by_percent": 0.3, "bond_from_its_O_to_W_ang": 2.19}, "vdW-DF2": {"lattice_longer_by_percent": 2.7, "binding": "1 of its O is bonded to 1 W of the surface. It donates 1 hydrogen bond.", "bond_from_its_O_to_W_ang": 2.3}}, "orbital_levels_from_the_vacuum_eV": {"about": "An empty level within 1.2 eV of the vacuum is left out.", "r²SCAN+rVV10": {"free_adsorbate": {"highest_filled": -6.82}}}, "runs_below": "They are those on the slab with its adsorbate, and any that ran out of memory. The references' had like inputs, and are left out with their warnings. The first steps were stopped after six on purpose, which the DFT code can call a failure.", "run_times": ["relaxations with a learned potential, and not DFT (80 atoms): 39 s on one shared H100.", "search for poses with the learned potential PET-MAD-S 1.6.0 and D3 (80 atoms): 1,070 s on 16 vCPUs (AMD EPYC).", "r²SCAN+rVV10 first steps from several poses in the DFT code, 3 runs (80 atoms): 775 to 2,473 s each on 8 vCPUs (AMD EPYC).", "r²SCAN+rVV10 relaxation, 4 runs (80 atoms): 331 to 818 s each on 8 vCPUs (AMD EPYC).", "r²SCAN+rVV10 single point, 2 runs (80 atoms): 320 to 629 s each on 16 vCPUs (AMD EPYC).", "run in the DFT code that needed more memory, 2 runs: 581 to 586 s each on 8 vCPUs (AMD EPYC, Intel Xeon).", "rev-vdW-DF2 relaxation (80 atoms): 1,054 s on 8 vCPUs (AMD EPYC).", "rev-vdW-DF2 single point (80 atoms): 87 s on 16 vCPUs (Intel Xeon).", "vdW-DF2 relaxation (80 atoms): 738 s on 16 vCPUs (AMD EPYC).", "vdW-DF2 single point (80 atoms): 143 s on 16 vCPUs (AMD EPYC)."]}